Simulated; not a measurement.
{"formula": "RbTl2PaF8", "space_group": "I-4m2", "property": "orbital make-up of the electronic states", "method": {"name": "r²SCAN, with Löwdin's projections of the states", "program": "our DFT code", "known_error": "In our tests on 61 crystals, our DFT code and VASP agreed within 0.05 eV on a centre and 1 point on a share nine times in ten, but another choice of orbitals often changes a share by 10 to 60% of itself, and typically moves a centre by 0.1 eV, or by 0.3 for an early metal's d and 0.7 for a metal's p."}, "notes": ["Our DFT code projects the states on free atoms' orbitals, made orthogonal by Löwdin's method, and our own script averages over energy, so counts and shares are approximate.", "A shell's centre is the mean energy of the middle 80% of its filled states, over all its element's atoms, and its marks are the means around their 10% and 90% points. Its count includes its share of the bonds, so a formally empty shell has one too.", "What a shell has below the lowest energy that is counted, as in the 2s bands of N, O and F, is left out, so its count can be short.", "Energies are from the valence-band top, and states are counted down to −12 eV, or −17 for Rb 4p and Tl 6s. A shell may have gaps between its marks, so its centre is a mean and needn't be a level. Weight in a distant band can pull a mark far out, and the centre too.", "In reality the 5f states of Pa are much changed by spin–orbit coupling and by correlation, which are left out, so their figures are only a rough guide.", "The shares of the highest filled and the lowest empty state are means over any states that are degenerate with them. Those within 0.3 eV can differ, since a flatter band nearby can outweigh that state.", "The rest of the states lies in shells that aren't named, such as most elements' outer s, or in no orbital, as between the atoms. Most metals' empty p shells aren't projected on, so their neighbours' counts and shares take in part of that weight.", "The d shell of Pa is wide enough to take in part of the neighbours' states, so its weight in the filled states can be too high.", "These states are calculated without spin–orbit coupling, which would split Rb 4p and Tl 6p.", "The remaining notes are on the crystal's structure and ground state.", "Few compounds of Pa have been made, so a missing competing phase is likelier than usual.", "Where empty 5f levels set the gap, that in r²SCAN can be far narrower than a hybrid functional's, and we haven't tested it against measurement.", "With spin–orbit coupling a gap in r²SCAN is usually too narrow, so it needn't be nearer the real one than the gap without."], "values": {"filled_shells": {"Rb 4p": {"electrons_per_atom": 6.0, "centre_eV": -7.69, "lower_mark_eV": -7.7, "upper_mark_eV": -7.3}, "Tl 6s": {"electrons_per_atom": 1.9, "centre_eV": -1.46, "lower_mark_eV": -4.2, "upper_mark_eV": -0.1}, "Tl 6p": {"electrons_per_atom": 0.4, "centre_eV": -2.9, "lower_mark_eV": -4.3, "upper_mark_eV": -1.8}, "Pa 6d": {"electrons_per_atom": 1.3, "centre_eV": -3.77, "lower_mark_eV": -4.2, "upper_mark_eV": -3.3}, "Pa 5f": {"electrons_per_atom": 1.3, "centre_eV": -2.65, "lower_mark_eV": -3.5, "upper_mark_eV": -1.0}, "F 2p": {"electrons_per_atom": 5.5, "centre_eV": -2.5, "lower_mark_eV": -3.9, "upper_mark_eV": -1.4}}, "shares_within_0.3_eV_of_the_valence_band_top_percent": {"Tl 6s": 59, "F 2p": 35, "Pa 5f": 3, "Pa 6d": 1, "Tl 6p": 1, "the rest": 2}, "shares_within_0.3_eV_of_the_conduction_band_bottom_percent": {"Pa 5f": 90, "F 2p": 8, "Tl 6p": 1, "the rest": 2}, "shares_of_the_highest_filled_state_percent": {"Tl 6s": 51, "F 2p": 46, "Pa 6d": 1, "Tl 6p": 1, "the rest": 1}, "shares_of_the_lowest_empty_state_percent": {"Pa 5f": 91, "F 2p": 5, "Tl 6p": 2, "the rest": 1}}, "structure": {"cell": {"a": 6.168, "c": 12.21}, "sites": [["Rb", "2a", 0, 0, 0], ["Tl", "2b", 0, 0, 0.5], ["Tl", "2c", 0, 0.5, 0.25], ["Pa", "2d", 0, 0.5, 0.75], ["F", "16j", 0.2075, 0.2925, 0.855]], "relaxed_in": "r²SCAN", "starting_structure": "a calculated one from the Alexandria database"}, "ground_state": {"method": "r²SCAN", "program": "our DFT code", "energy_above_hull_meV_per_atom": 5, "magnetic_order": "none"}, "notes_on_the_results": {"notes": ["The highest energy at which Rb 4p holds most of the states is −7.63 eV, and the next band begins 3.15 eV above that."]}, "run_times": {"this_property": ["Our DFT code, r²SCAN single point with density of states (12 atoms, 5×5×5 k-mesh, 10×10×10 k-mesh for the density of states): 23 s on 16 vCPUs (Intel Xeon)."]}}